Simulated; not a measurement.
{"formula": "GdYO2Te", "space_group": "I4mm", "property": "magnetic ordering temperature, exchange couplings and magnons", "method": {"name": "r²SCAN fit to collinear orders' energies, with a classical Monte Carlo", "program": "The DFT code and UppASD 6.0.2", "known_error": "Our tests had too few crystals with such spins to give its error."}, "notes": ["The couplings are from the energies of collinear orders, with the relaxed crystal held. 14 runs were made, in cells of up to 20 atoms. The k-meshes have 24 to 60 points.", "The Curie–Weiss temperature is much rougher than an ordering temperature, and can have the wrong sign where couplings compete.", "A coupling's neighbours are the number of such pairs that an atom of its first site has, on average.", "With the same couplings, quantum spins S would have mean-field and Curie–Weiss temperatures (S + 1)/S times as large as these classical ones.", "The model leaves out the spins' dipolar energy, which matters where they order at a few kelvin.", "The values leave out spin–orbit coupling.", "The remaining notes are on the crystal's structure and ground state.", "The gap in r²SCAN is typically 20 to 30% too narrow, by our tests.", "r²SCAN can choose the wrong magnetic order, or give one to a crystal that really has none."], "caution": "Some of these results are doubtful; see the notes after them.", "structure": {"cell": {"a": 3.943, "c": 12.542}, "sites": [["Gd", "2a", 0, 0, 0], ["Y", "2a", 0, 0, 0.3245], ["O", "4b", 0, 0.5, 0.4096], ["Te", "2a", 0, 0, 0.6618]], "relaxed_in": "r²SCAN", "starting_structure": "a calculated one from the Open Quantum Materials Database"}, "values": {"neel_temperature_K": 4.1, "mean_field_temperature_K": 10, "curie_weiss_temperature_K": -9.4, "model_keeps_the_order": true, "magnon_bandwidth_meV": 0.81, "fastest_magnon_speed_km_per_s": 0.3, "mean_spins_with_what_they_induce_μB": {"Gd": 7.0}, "chief_couplings": [{"pair": "Gd–Gd", "distance_Å": 3.94, "neighbours": 4, "spins": "opposed", "J_meV": -0.64}, {"pair": "Gd–Gd", "distance_Å": 5.58, "neighbours": 4, "spins": "parallel", "J_meV": 0.04}, {"pair": "Gd–Gd", "distance_Å": 6.86, "neighbours": 8, "spins": "half opposed", "J_meV": 0.01}, {"pair": "Gd–Gd", "distance_Å": 7.89, "neighbours": 4, "spins": "parallel", "J_meV": -0.03}]}, "ground_state": {"method": "r²SCAN", "program": "dft", "energy_above_hull_meV_per_atom": 1, "magnetic_order": "antiferromagnetic"}, "notes_on_the_results": {"notes": ["They are fitted to E = −Σ J e·e over pairs of unit vectors, so a positive J favours parallel spins. There are 4 couplings, out to 7.9 Å, which take in those of longer bonds. The fit misses the energies by 0.00 meV per spin, where those energies span 2.6 meV per spin.", "All of one atom's couplings add up to: Gd +2.59 meV. In such a sum each counts as positive where it favours this order. In the model, parallel spins lie 2.5 meV per spin above this order, with the structure held.", "In the model this order is stable against every small turn, so no spiral, canting or other order lies lower.", "In one direction its order has next to no stiffness, since its layers or chains are hardly coupled or since couplings cancel, and a lone layer or chain of such spins never quite orders. So the Monte Carlo's figure is only an estimate: the temperature at which the order spreads across the finite sample that was simulated, or across one of its layers. Whether and where the real crystal orders would depend on its anisotropy and on quantum fluctuations, which are left out.", "The magnons are from linear spin-wave theory without anisotropy. The long waves' speed in the slowest direction couldn't be settled."]}, "run_times": {"this_property": ["r²SCAN single point, 12 runs (spin-polarised): from 26 s (10 atoms, 60 k-points) to 85 s (20 atoms, 24 k-points) on 4 vCPUs (Intel Xeon), summing to 10 min.", "r²SCAN single point, 2 runs (20 atoms, 36 k-points, spin-polarised): 15 to 22 s each on 16 vCPUs (Intel Xeon).", "UppASD, classical Heisenberg Monte Carlo temperature scan with the model's ground state and spin waves (2 spins and 20 couplings per cell, supercells of some thousands of spins): 56 s on 16 vCPUs (AMD EPYC).", "Together these used 65 vCPU-minutes."]}}